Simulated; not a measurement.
{"material": "amorphous Fe₇₆B₁₂Co₁₂", "nominal_atomic_percent": {"B": 12.0, "Co": 12.0, "Fe": 76.0}, "how_its_cells_were_made": "The learned potential PET-OMat-S 1.0 cooled 4 melts of about 100 atoms (starting temperature 2600 to 2900 K) at 72 to 80 K/ps, with its pressure corrected to DFT's, to 45% of their starting temperature, and then to 300 K in a few ps. VASP, in r²SCAN at one k-point, with collinear spin from a ferromagnetic start, then relaxed each glass's atoms and volume at 0 K. So fast a quench leaves more disorder than a real glass has, and the composition may really crystallise or unmix.", "cell": "Number 2 of 4. One cell's values scatter about the glass's.", "atoms_in_the_cell": {"B": 12, "Co": 12, "Fe": 76}, "structure": {"method": "A learned potential's quench, relaxed in r²SCAN by VASP.", "cubic_cell_side_angstrom": 10.368, "positions_angstrom": {"B": [[4.45, 8.38, 7.52], [1.66, 0.56, 6.04], [5.2, 0.32, 1.9], [8.03, 0.48, 7.05], [3.55, 3.37, 7.36], [9.94, 1.17, 3.75], [8.28, 5.5, 9.27], [10.29, 8.66, 9.94], [5.26, 7.03, 0.43], [4.15, 9.77, 2.94], [8.02, 6.82, 6.42], [5.36, 2.23, 4.51]], "Co": [[3.16, 5.91, 4.27], [9.43, 7.46, 2.83], [3.16, 3.07, 9.39], [1.76, 4.23, 0.48], [1.83, 4.65, 8.2], [8.76, 1.99, 0.01], [9.15, 6.93, 0.03], [2.57, 0.79, 9.45], [5.2, 8.69, 1.55], [3.1, 8.09, 2.82], [3.34, 7.64, 0.4], [2.52, 4.01, 5.68]], "Fe": [[0.13, 3.62, 6.6], [8.96, 9.08, 1.18], [4.64, 1.49, 0.22], [1.86, 2.08, 7.35], [8.46, 5.28, 3.31], [4.78, 9.77, 6.13], [6.17, 1.34, 6.28], [1.9, 8.97, 9.62], [6.45, 5.48, 10.22], [5.29, 3.71, 8.78], [5.92, 5.78, 4.57], [2.33, 5.99, 1.94], [6.83, 1.4, 8.68], [5.25, 8.14, 4.0], [10.07, 4.43, 9.64], [7.85, 3.65, 8.7], [2.82, 9.9, 4.51], [1.36, 2.06, 4.49], [7.15, 9.54, 2.75], [3.59, 1.72, 5.63], [6.99, 3.55, 4.43], [1.5, 6.2, 6.31], [8.78, 1.0, 2.1], [0.57, 10.3, 8.03], [6.86, 8.3, 10.29], [3.41, 7.75, 5.68], [9.61, 5.8, 7.67], [0.82, 2.41, 9.51], [0.96, 8.17, 1.42], [0.91, 9.01, 5.84], [4.43, 3.91, 3.85], [7.66, 7.5, 4.46], [8.62, 9.77, 9.12], [4.27, 3.73, 1.25], [7.8, 7.34, 8.4], [8.56, 4.95, 5.66], [6.59, 2.91, 0.36], [9.4, 1.69, 8.15], [4.5, 9.41, 9.47], [4.4, 1.41, 7.96], [2.15, 3.76, 2.96], [8.37, 4.41, 0.94], [6.44, 9.48, 7.93], [9.48, 3.13, 4.17], [6.26, 1.99, 2.53], [9.37, 9.46, 4.11], [5.44, 0.31, 4.12], [5.25, 6.98, 8.72], [9.8, 7.01, 5.38], [2.24, 1.99, 1.17], [8.07, 2.71, 6.47], [0.29, 7.88, 8.01], [1.17, 6.47, 9.94], [3.73, 1.58, 2.97], [6.04, 7.55, 6.39], [4.04, 5.56, 6.92], [2.79, 7.27, 8.17], [9.92, 0.91, 5.86], [2.83, 9.81, 7.36], [7.89, 1.27, 4.38], [3.66, 5.5, 9.93], [2.98, 10.02, 1.25], [6.83, 0.29, 0.5], [5.29, 3.59, 6.25], [7.06, 6.92, 2.05], [1.02, 10.31, 2.83], [0.02, 2.89, 1.69], [0.36, 0.29, 0.4], [7.12, 9.62, 5.39], [4.67, 6.2, 2.23], [6.39, 4.49, 2.32], [0.04, 5.5, 1.75], [1.25, 7.56, 3.95], [0.57, 5.11, 4.23], [6.78, 5.35, 7.37], [8.85, 8.82, 6.73]]}}, "density": {"method": "The volume that VASP's r²SCAN gave after the learned potential's quench.", "known_error": "Against 31 measured amorphous metals it was 3% high on average, and its root-mean-square error in a change was 9%.", "g_per_cm3": 7.57}}